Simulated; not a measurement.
{"film": "amorphous Ga–Zn oxide (Ga:Zn = 2:1)", "defect": "one added H", "method": "Plane-wave PAW DFT in VASP 6.6.1, with the potentials In_d, Ga_d_GW, Zn, O and H, at 450 eV, in a periodic amorphous cell of about 72 metal atoms, made self-consistent at the one k-point (¼, ¼, ¼). Each run begins with a rough one in PBEsol, which in a charged cell gives a BRMIX warning, as it starts from neutral atoms. Every run is a single point at a structure that r²SCAN relaxed in our DFT code, in a cell that a learned potential had quenched. A defect's structure is a minimum from a search about one site. It needn't be the lowest there, nor its charge the stable one. The cell has one defect for about 100 O, and a uniform background cancels any charge. Its O are matched to the perfect film's by the least movement, which also names any vacant site, and a distance from the defect is from the nearest of that site and its H. r²SCAN and LAK are meta-GGAs, and HSE06 is a screened hybrid. A shift is a core electron's binding energy, as XPS sees it, less its element's mean in the perfect cell. An initial-state shift has no hole, and is that of the depth of r²SCAN's 1s level, for the metals too. A shift with the hole comes from the cost in total energy of taking an electron from one atom's O 1s, In 3d, Ga 2p or Zn 2p shell and out of the cell, while the valence electrons relax, without spin, and the atoms and the other core electrons are held. That cost less the 1s level's depth is set against its mean over eight O, or two atoms of that metal, drawn at random from the perfect cell, and the difference is added to the initial-state shift. A defect's cell is aligned with the perfect one on the levels of the half of the atoms that lie furthest from the defect. The atoms described are any hydroxyl's O, the nearest metal to any H on metal and, where electrons are trapped, the nearby metal or pair of metals whose spheres gain most s electrons in r²SCAN. Beside an H, those must also match the metals that hold the electrons in our DFT code. If that leaves no O or no metal, the most changed one is added, which is that within 4 Å whose 1s level the defect moves most, up or down. In, Ga and Zn count as bonded to O within 2.65, 2.35 and 2.5 Å, and to H within 2.45, 2.2 and 2.25, and H to O within 1.3.", "film's_making": "The film is modelled by 8 cubic, periodic and stoichiometric cells of 168 atoms, with no surface and no hydrogen of their own. A learned potential cooled each from a melt, at 10 K/ps from 1,900 to 700 K, at no pressure. r²SCAN relaxed the cells to zero pressure, though a cube keeps a shear stress of about 1 GPa, and aged them: it put a vacancy (neutral, and +2) or a proton at each O, or a hydride beside each metal atom, relaxed, undid that and relaxed again, and kept any form that was over 0.04 eV lower with no O–O or metal–metal bond. A wider search can still find lower ones. A sputtered or ALD film isn't made so, and its structure may differ.", "known_errors": "An initial-state shift can have the wrong sign beside a defect: in our first 450 or so defects, r²SCAN's hole added 0.4 to 1.0 eV at a hydroxyl, and took 0.3 to 1.0 eV from a metal with trapped electrons, 0.2 ± 0.1 from a hydride's metal and 0.1 ± 0.2 from an O beside a vacancy. Beside a charged defect that was alone, with no free carriers, the shifts would be roughly 0.2 eV higher for each positive charge and lower for each negative one, which can be 100% of them, and that isn't added. The few drawn atoms leave the zero of the shifts with a hole unsure by about 0.04 eV, or 8% of a shift of 0.5 eV. In five defects' cells, a cutoff of 600 eV or four k-points moved r²SCAN's shifts by at most 0.01 eV, or 2% of their mean size. Between gases, such shifts were within about 5% of those of PySCF with all electrons, though each metal had only two or three gases. No larger cell was tried, and no second code has repeated a film.", "lab_check": "Against hydroxyls' measured O 1s shifts in eight crystalline hydroxides and oxyhydroxides, r²SCAN's were 14% (0.16 eV) off on average, mostly too small, which passes our bar of 25%. LAK's and HSE06's were 12% off. In amorphous InGaZnO₄, ZnGa₂O₄ and ZnAl₂O₄, seven separations of O 1s from a metal's line, less the same in that metal's own oxide, were 92% (0.23 eV) off in r²SCAN, which misses that bar, though the sources themselves scatter by 0.1 to 0.3 eV. The shifts of metal–metal bonds in GaSe and InSe had the right sign and were 33% too small, but are too few for a test. No shift at a vacancy or a hydride was checked.", "series": "XPS shifts: added H atoms in amorphous Ga–Zn oxide (Ga:Zn = 2:1)", "cell": {"name": "cell 1, site 127", "atoms_with_no_defect": "Ga48 Zn24 O96", "side_Å": 12.83, "film's_density_g/cm³": 5.08}, "charge": "−1", "hydrogen_is": "a hydroxyl", "atoms_within_4_Å_of_the_defect_or_described_below,_by_their_numbers_in_this_cell,_xyz_in_Å": "H 168: 0.00 0.00 0.00; O 125: -0.22 -0.56 0.80; O 74: 0.42 1.30 -0.88; Ga 7: -1.23 0.59 1.94; Zn 59: 1.58 -1.00 1.53; Ga 41: 1.68 2.11 0.17; O 123: 2.03 0.94 1.57; O 85: 1.34 -1.96 -1.39; Ga 1: -1.06 2.62 -0.56; O 81: -2.10 1.82 0.86; Ga 34: 0.16 0.93 -2.75; Zn 66: -1.68 -2.18 1.05; O 134: -0.90 -0.65 -2.73; Ga 21: -0.38 -2.23 -2.00; O 108: -1.60 1.79 -2.25; O 110: -1.72 -2.71 -0.82; Ga 32: -2.54 0.17 -2.15; O 127: -2.43 -0.80 2.20; O 136: 0.36 3.37 0.64; O 131: -0.27 1.43 3.27; Zn 63: -3.64 0.77 -0.16; O 161: 1.88 0.40 -3.23; Ga 13: 2.54 -1.15 -2.61; O 82: 2.87 -2.34 0.98; Ga 15: 1.55 1.74 3.16; O 113: 1.35 -1.68 3.32", "about_this_form": ["Its H is bonded as at charge +1, and metals nearby trap the two further electrons. Except in Ga-rich films with no In, such forms nearly always lie over their site's form at +1 in HSE06, even with the Fermi level at the conduction edge.", "The film doesn't go back once this defect is undone, so its changes include a lasting rearrangement."], "atoms": [{"line": "O 1s of atom 125", "is": "a hydroxyl's O", "neighbours_(and_how_many_O_each_metal_has)": "Ga at 1.90 Å (4 O), Zn at 1.99 Å (4 O), Zn at 2.19 Å (4 O); H at 1.005 Å", "from_the_defect_Å": 1.01, "in_the_perfect_film": "Ga at 1.82 Å (4 O), Zn at 1.88 Å (4 O), Zn at 1.97 Å (4 O)", "moved_from_there_Å": 0.16, "initial-state_shift_in_r²SCAN_eV": 1.1, "of_which_the_change_from_the_perfect_film_eV": 1.92, "shift_with_the_hole_eV": {"r²SCAN": 1.53, "LAK": 1.64, "HSE06": 1.56}}, {"line": "Ga 2p of atom 32", "is": "a metal with a share of the trapped electrons", "neighbours": "O at 1.88, 1.92 and 1.93 Å; nearest metal Zn at 2.35 Å", "from_the_defect_Å": 3.33, "in_the_perfect_film": "O at 1.79, 1.84, 1.84 and 1.91 Å; nearest metal Ga at 2.77 Å", "moved_from_there_Å": 0.6, "s_electrons_gained_in_r²SCAN": 0.15, "initial-state_shift_in_r²SCAN_eV": -0.34, "of_which_the_change_from_the_perfect_film_eV": -0.55, "shift_with_the_hole_eV": {"r²SCAN": -0.79, "LAK": -0.8, "HSE06": -0.84}}, {"line": "Zn 2p of atom 63", "is": "a metal with a share of the trapped electrons", "neighbours": "O at 1.93, 2.02 and 2.13 Å; nearest metal Ga at 2.35 Å", "from_the_defect_Å": 3.72, "in_the_perfect_film": "O at 1.88, 1.90, 1.99 and 2.07 Å; nearest metal Ga at 2.84 Å", "moved_from_there_Å": 0.36, "s_electrons_gained_in_r²SCAN": 0.07, "initial-state_shift_in_r²SCAN_eV": 0.53, "of_which_the_change_from_the_perfect_film_eV": 0.4, "shift_with_the_hole_eV": {"r²SCAN": -0.15, "LAK": -0.18, "HSE06": -0.22}}], "other_atoms_within_4_Å": {"columns": "the atom (and its neighbours), its distance from the defect in Å, its initial-state shift in r²SCAN, and the change in that from the perfect film, in eV", "rows": ["O 74 (Ga3) 1.63 0.10 0.00", "Ga 7 (4 O) 2.37 0.65 0.74", "Zn 59 (4 O) 2.41 0.26 0.55", "Ga 41 (4 O) 2.70 -0.02 0.12", "O 123 (Ga2Zn) 2.73 0.15 0.21", "O 85 (Ga3) 2.75 0.23 -0.07", "Ga 1 (5 O) 2.88 0.09 0.13", "O 81 (Ga2Zn2) 2.91 0.60 0.27", "Ga 34 (5 O, was 4 O) 2.91 -0.37 -0.30", "Zn 66 (4 O) 2.94 0.26 0.65", "O 134 (Ga3) 2.94 0.00 -0.57", "Ga 21 (4 O) 3.02 -0.10 -0.15", "O 108 (Ga3Zn, was Ga2Zn) 3.29 -0.71 -0.19", "O 110 (Ga2Zn) 3.31 0.46 0.15", "O 127 (Ga2Zn) 3.37 0.38 0.52", "O 136 (Ga3) 3.45 0.20 0.19", "O 131 (Ga2Zn) 3.58 0.54 0.30", "O 161 (Ga2Zn) 3.76 -0.46 -0.52", "Ga 13 (4 O) 3.82 -0.41 -0.15", "O 82 (GaZn2) 3.83 -0.10 0.08", "Ga 15 (4 O) 3.92 0.41 0.26", "O 113 (Ga2Zn) 3.96 -0.29 0.20"]}, "initial-state_shifts_in_r²SCAN_of_the_cell's_95_O_other_than_a_hydroxyl's": {"mean_change_from_the_perfect_film_of_the_13_within_4_Å_eV": 0.04, "greatest_eV": {"here": 0.97, "at_the_same_sites_in_the_perfect_film": 0.99}, "number_over_+0.8_eV": {"here": 3, "at_the_same_sites_in_the_perfect_film": 5}}, "rough_addition_to_the_shifts_beside_the_defect_if_it_were_alone,_with_no_background_or_free_carriers,_as_a_point_charge_in_the_film's_calculated_static_permittivity_eV": -0.26, "mean_seconds_for_one_hole_on_16_vCPUs,_with_the_last_two_starting_from_r²SCAN's_orbitals": {"the start in PBEsol": 216, "r²SCAN": 255, "LAK": 275, "HSE06": 2377}, "run_times": ["r²SCAN ground state, with core levels and field gradients, in VASP, 2 runs (168 to 169 atoms): 528 to 550 s each on 16 vCPUs (Intel Xeon).", "single points with a core hole in r²SCAN, then LAK, then HSE06, in VASP, 3 runs (169 atoms): 2,510 to 3,487 s each on 16 vCPUs (AMD EPYC, Intel Xeon).", "LAK ground state, with core levels and field gradients, in VASP (169 atoms): 638 s on 16 vCPUs (AMD EPYC).", "HSE06 ground state, with core levels and field gradients, in VASP (169 atoms): 3,664 s on 16 vCPUs (Intel Xeon)."]}